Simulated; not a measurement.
{"formula": "Co6Ge2B", "space_group": "Amm2", "property": "surface energy and work function", "of": {"face": "(0 1 0)", "termination": "Co, with Ge at 0.11 Å beneath it as cut"}, "method": {"name": "r²SCAN on a slab", "program": "dft", "known_error": "In our r²SCAN tests on four faces of Fe and Ni, work functions were 0.25 to 1.0 eV too low, and Fe's mean surface energy matched measurement; other magnets' are untested."}, "notes": ["The slab was started in the crystal's magnetic order, and no other was tried at the face.", "The surface stress is rough: in our test on one face of a metal, it went from 0.8 to 1.9 N/m with the mesh and the thickness.", "The moments are sizes, for each element's outermost atoms, however deep those lie. Each is within a sphere whose radius is about 0.4 of its atom's shortest bond, so a change in that bond at the face changes the value by that alone.", "The cut breaks 34.6 Co–Ge (2.41 to 2.46 Å) and 23.1 Co–Co (2.84 Å) bonds per nm², for the two new faces together.", "The slab is bare and stoichiometric. A learned potential (PET-OMat) chose its cut and starting positions, from which r²SCAN relaxed it. A reconstruction may have been missed, and no other thickness was tried.", "The remaining notes are on the crystal's structure and ground state.", "r²SCAN puts the magnetic metals Cr, Fe and Co too low in energy beside many of their compounds, so one that has been made can seem unstable, most of all where that element is among its competing phases.", "r²SCAN can give a metal moments that are too large, or that the real one lacks, and can choose the wrong order."], "structure": {"cell": {"a": 2.784, "b": 11.089, "c": 6.23}, "sites": [["Co", "2a", 0, 0, 0], ["Co", "2b", 0.5, 0, 0.3575], ["Co", "4d", 0, 0.1171, 0.6361], ["Co", "4e", 0.5, 0.1836, 0.9554], ["Ge", "4d", 0, 0.1739, 0.2664], ["B", "2b", 0.5, 0, 0.7532]], "relaxed_in": "r²SCAN", "starting_structure": "a calculated one from the Open Quantum Materials Database", "slab": {"atoms": 18, "thickness_A": 11.1, "surface_cell": {"a": 2.78, "b": 6.23, "gamma": 90.0}}}, "values": {"surface_energy_J_per_m2": 1.4, "work_function_eV": 4.65, "tensile_surface_stress_averaged_over_directions_N_per_m": 2.8, "outer_atoms_move_out_from_slab_middle_A": {"Co": -0.17}, "moment_within_spheres_of_topmost_atoms_μB": {"Co": 1.82}, "their_moment_within_spheres_in_the_crystal_μB": {"Co": 1.27}}, "ground_state": {"method": "r²SCAN", "program": "dft", "energy_above_hull_meV_per_atom": 84, "magnetic_order": "antiferromagnetic"}, "notes_on_the_results": {"notes": ["The remaining notes are on the crystal's structure and ground state.", "The crystal's relaxation began in space group P-62m with 9 atoms in the primitive cell, and didn't keep that symmetry."]}, "run_times": {"this_property": ["The learned potential PET-OMat, first guess at the structure, which DFT may not use (18 atoms): 10 s on 4 vCPUs (AMD EPYC).", "The learned potential PET-OMat, screening and relaxations of candidate slabs, 3 runs (at most 96 atoms): from 55 s (1 face) to 4.8 min (12 faces) on 16 vCPUs (AMD EPYC), summing to 7.2 min.", "r²SCAN relaxation in a fixed cell, 3 runs (spin-polarised, cell with vacuum, 6 steps): from 55 s (18 atoms, 78 k-points) to 8.9 min (72 atoms, 26 k-points) on 16 vCPUs, summing to 12 min.", "r²SCAN single point, 6 runs (spin-polarised): from 57 s (18 atoms, 180 k-points, cell with vacuum) to 7.1 min (18 atoms, 1,200 k-points) on 16 vCPUs, summing to 24 min.", "Together these used 12 vCPU-hours.", "These runs were for 3 cuts of its faces together."]}}